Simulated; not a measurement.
{"formula": "Ra3MgTa2O9", "space_group": "P-3m1", "property": "refractive index and optical absorption", "method": {"name": "r²SCAN by independent particles, moved to HSE06's gap, without excitons, local fields, phonons or spin–orbit coupling", "program": "dft", "known_error": "In our tests on 54 crystals with direct gaps over 1.2 eV, it missed the refractive index measured below the gap by 3% on average, while Abbe numbers were about a quarter too high, and absorption near the edge was often only half the measured."}, "notes": ["The onsets share the error of HSE06's gap. In our tests on 35 oxides of early transition metals to which it gave over 4 eV, HSE06's gap was always wider than the measured one, mostly an edge of absorption, by 1.0 eV on average.", "The remaining notes are on the crystal's structure and ground state.", "Nearly all the compounds of Ra from which the hull is built are copies of like elements' compounds, so a missing competing phase is likelier than usual.", "In a wide-gap oxide of Ti, V, Nb, Ta, Mo or W, the gap in r²SCAN is typically 0 to 15% below the measured edge of absorption, by our tests.", "With spin–orbit coupling a gap in r²SCAN is usually too narrow, so it needn't be nearer the real one than the gap without."], "caution": "Some of these results are doubtful; see the notes after them.", "values": {"refractive_index_at_long_wavelengths": 2.05, "electronic_permittivity": 4.2, "refractive_index_at_589_nm": 2.09, "refractive_index_at_589_nm_by_polarisation": {"across c": 2.1, "along c": 2.08}, "birefringence_at_long_wavelengths": 0.018, "birefringence_at_589_nm": 0.02, "abbe_number": 37, "onset_of_direct_absorption_at_1_per_μm_eV": 5.13, "onset_above_band_gap_eV": 0.18, "onset_of_direct_absorption_at_10_per_μm_eV": 5.42, "direct_absorption_at_589_nm_per_μm": 0, "efficiency_of_an_ideal_solar_cell_0.5_μm_thick_by_direct_absorption_percent": 0.0}, "structure": {"cell": {"a": 5.863, "c": 7.201}, "sites": [["Ra", "1a", 0, 0, 0], ["Ra", "2d", "1/3", "2/3", 0.3357], ["Mg", "1b", 0, 0, 0.5], ["Ta", "2d", "1/3", "2/3", 0.8242], ["O", "3e", 0.5, 0, 0], ["O", "6i", 0.1738, 0.8262, 0.6774]], "relaxed_in": "r²SCAN", "starting_structure": "a guess, made by putting other elements into another crystal's structure, with its cell estimated from like compounds, by learned potentials and a fit to DFT's volumes"}, "ground_state": {"method": "r²SCAN", "program": "dft", "energy_above_hull_meV_per_atom": 0, "magnetic_order": "none"}, "notes_on_the_results": {"notes": ["Every transition is moved up by 0.99 eV, which makes the least direct gap 4.99 eV, as in HSE06. The band gap in HSE06 is 4.95 eV, and without phonons nothing is absorbed between the two.", "The transition across r²SCAN's least direct gap, at Γ, is weak: its Kane energy 2|p|²/m is 0.20 eV, as a mean over polarisations (0.30 across c and 0.00 along c). That is summed over the 2 transitions within about 0.03 eV of the lowest. The first transition at that point whose mean Kane energy is 1 eV or more lies 0.18 eV higher.", "The polarisations' onsets lie close together: their spread, from where one reaches 1 per μm to where all do, is 0.05 eV.", "Up to 12 eV, the mean ε₂, smoothed by 0.1 eV, has peaks of 6.3 at 7.2 eV and 6.0 at 10.2 eV.", "Spin–orbit coupling, which is left out, narrows the least direct gap by 0.23 eV, and may move the onsets by as much."]}, "run_times": {"this_property": ["HSE06 single point with band energies (15 atoms, 36 k-points, bands at 3 k-points): 31 s on 16 vCPUs (Intel Xeon).", "r²SCAN single point with independent-particle optics, 2 runs (15 atoms, 100 k-points): 35 s (1 k-point for the optics, 52 empty bands) and 22 min (71 empty bands, k·p interpolation between the k-points) on 4 vCPUs (Intel Xeon).", "Together these used 98 vCPU-minutes."]}}